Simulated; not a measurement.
{"formula": "HoRh2", "space_group": "Fd-3m", "property": "relaxed structure and ground state", "method": {"name": "PBE", "program": "our DFT code", "in_general": "The crystal is relaxed with density functional theory in our DFT code, a plane-wave PAW code, using PBE, a GGA functional, with spin. DFT starts from a learned potential's guess (PET-MAD or PET-OMat) where that lies near the starting structure, and from the starting structure too where the guess goes far. A few collinear magnetic orders are tried wherever a moment survives, and the relaxation keeps the starting symmetry unless such an order lowers it. All this is at 0 K, for perfectly ordered crystals, without zero-point energy, spin–orbit coupling, a Hubbard U or long-range dispersion forces.", "caveats": ["Holding 4f in the core can leave false steps in formation energy against La and Lu, which keep it in the valence. We haven't measured them in PBE. A frozen 4f shell overstates the lanthanides' contraction. In our r²SCAN tests against measured cells, insulators' volumes were typically 2% too large with Pr or Nd and 1 to 2% too small with Dy to Tm, against 0.5% too large with Y, La or Lu.", "Our PAW files hold the 4f electrons of Ho in the core, as those of a trivalent ion, so its 4f moments and levels are left out unless a method treats that shell by name."]}, "notes": ["Ho is calculated as trivalent, with its 4f electrons held in the core, so their moment and levels are left out. Its PAW file is pslibrary's, regenerated by Quantum ESPRESSO 7.5's atomic code with an added f projector that was set by agreement with VASP.", "Holding 4f in the core can leave false steps in formation energy against La and Lu, which keep it in the valence. We haven't measured them in PBE. A frozen 4f shell overstates the lanthanides' contraction. In our r²SCAN tests against measured cells, insulators' volumes were typically 2% too large with Pr or Nd and 1 to 2% too small with Dy to Tm, against 0.5% too large with Y, La or Lu."], "values": {"volume_Å3_per_atom": 17.72, "density_g_per_cm3": 11.58, "formation_energy_eV_per_atom": -0.749, "band_gap_eV": 0.0, "magnetic_order_without_4f_moments": "none"}, "structure": {"origin_choice": 2, "cell": {"a": 7.52}, "sites": [["Ho", "8a", 0.125, 0.125, 0.125], ["Rh", "16d", 0.5, 0.5, 0.5]], "relaxed_in": "PBE", "starting_structure": "a measured one from the Crystallography Open Database", "before_relaxation": {"space_group": "Fd-3m", "origin_choice": 2, "cell": {"a": 7.425}, "sites": [["Ho", "8a", 0.125, 0.125, 0.125], ["Rh", "16d", 0.5, 0.5, 0.5]]}}, "measured": ["Measured at an unlisted temperature: a = 7.425 Å (Loebich and Raub, Journal of the Less-Common Metals 46, 1, 1976; COD 1522391). The relaxed volume is 3.9% larger."], "notes_on_the_results": {"notes": ["Relaxed HoRh₂: space group Fd-3m, 6 atoms in the primitive cell, 17.72 Å³ per atom, 11.58 g/cm³", "Neighbours: Ho has 12 Rh at 3.12 Å and 4 Ho at 3.26 Å. Rh has 6 Rh at 2.66 Å and 6 Ho at 3.12 Å [icosahedron].", "Formation energy: −0.749 eV per atom, from hcp Ho (space group P6_3/mmc) and fcc Rh (space group Fm-3m).", "Magnetism: no moments. No lower state came from starting with parallel spins. Ho's 4f moment is left out, since its 4f electrons are held in the core.", "Band gap (PBE): none, so it is a metal. The density of states at the Fermi level, averaged over about 0.1 eV, is 0.52 per eV per atom."]}, "run_times": {"this_calculation": ["Our DFT code, PBE single point, 5 runs (6 atoms): from 4 s to 12 s (both of those: 7×7×7 k-mesh, spin-polarised, light settings) on 4 vCPUs (Intel Xeon), summing to 34 s.", "Our DFT code, PBE relaxation (6 atoms, 7×7×7 k-mesh, 5 steps): 12 s on 4 vCPUs (Intel Xeon).", "Our DFT code, PBE single point with band energies (6 atoms, 432 k-points, bands at 83 k-points): 8 s on 4 vCPUs (Intel Xeon).", "Together these used 3.6 vCPU-minutes."]}}